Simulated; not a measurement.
{"formula": "MgNiB4", "space_group": "Cmmm", "property": "optical response and colour of a metal", "method": {"name": "r²SCAN", "program": "dft", "known_error": "In our tests on 21 metals, its reflectance near 633 nm missed the measured one by 4 percentage points in the median, but by 19 to 28 in copper, TiN and AuAl₂, and in an earlier test by 38 in VN."}, "notes": ["The spectrum is that of independent particles, without local fields or spin–orbit coupling. The free electrons' damping isn't calculated, but taken as 0.1 eV. The transitions between bands are smeared by 0.1 eV, and their lifetimes, which would smooth peaks and dips, are left out.", "A reflectance is a flat surface's at normal incidence, and the colour is that of its mirror reflection in daylight. They and ε are means over polarisations. The film is free-standing and has that mean ε, and the sunlight is AM1.5G. The sphere is far smaller than the wavelength, and a value for a range is a mean over photon energy.", "The lowest plasmon is taken as the first energy at which ε₁ rises through zero with an ε₂ under 2, or under 5 if that zero is sharp. The strongest peak of energy loss can lie far higher. Over 8 eV ε₁ often grazes zero, so the plasmon can be many eV wide, and another zero could have counted. Its energy hasn't been tested against measurement."], "values": {"unscreened_plasma_energy_of_free_electrons_eV": 3.79, "least_unscreened_plasma_energy_over_polarisations_eV": 2.73, "polarisation_of_plasmon_and_onset": "along c", "lowest_plasmon_eV": 20.98, "interband_onset_eV": null, "reflectance_percent": {"450 nm": 40, "550 nm": 41, "633 nm": 40, "650 nm": 40}, "permittivity_at_633_nm": {"ε1": 7.9, "ε2": 12}, "interband_ε2": {"0.5 eV": 22, "0.75 eV": 16, "1 eV": 12, "1.25 eV": 10, "1.5 eV": 10, "2 eV": 12, "3 eV": 11, "5 eV": 6.9}, "colour_CIELAB": {"L*": 70, "a*": -1, "b*": 1, "C*": 2}, "sunlight_absorbed_by_an_opaque_piece_percent": 55, "daylight_through_a_10_nm_film_percent": 32, "width_of_hyperbolic_range_eV": 0.0, "absorption_of_a_small_sphere_in_water_um2_per_um3": {"400 to 700 nm": 14, "700 to 1350 nm": 8.8}, "mean_interband_ε2_from_800_to_2500_nm": 13}, "structure": {"cell": {"a": 7.144, "b": 9.081, "c": 3.189}, "sites": [["Mg", "4i", 0, 0.1968, 0], ["Ni", "4g", 0.3208, 0, 0], ["B", "4h", 0.1237, 0, 0.5], ["B", "4j", 0, 0.4054, 0.5], ["B", "8q", 0.2237, 0.3429, 0.5]], "relaxed_in": "r²SCAN", "starting_structure": "a calculated one from the Alexandria database"}, "ground_state": {"method": "r²SCAN", "program": "dft", "energy_above_hull_meV_per_atom": 69, "magnetic_order": "none"}, "notes_on_the_results": {"notes": ["The free electrons' plasma energy is 3.79 eV (4.0 along a, 2.7 along b and 4.4 along c). The plasmon is given for light polarised along c, where the crystal conducts best. That polarisation's ε₁ first rises through zero at 1.35 eV, but with an ε₂ of 9.5 that is too damped to count as a plasmon. The lowest zero that is sharp, or has little loss, is the plasmon at 20.98 eV.", "Up to 8 eV, the mean ε₂ of the transitions between bands has a local peak of 14 at 2.5 eV. For light polarised along c, the ε₂ of the transitions between bands is already over 1 at 0.3 eV, the lowest energy that is looked at, so no onset is given. A clear window, in which it stays under 1 just above the plasmon, is looked for only where the plasmon lies under 5 eV.", "At 633 nm, depending on the polarisation, it reflects 37% along a, 39% along b and 44% along c, a contrast of 6 points by the unrounded values.", "Between 0.5 and 5 eV, a small sphere of it in water absorbs with its most prominent peak at 1.31 eV, where its cross-section for each volume is 10 μm² per μm³ and ε is −1.2 + 9.7i for the polarisation that absorbs most. By 5 eV that cross-section has risen further, to 45. The sphere's plasmon needs ε₁ near −3.5 and a small ε₂.", "From 2.75 eV to 5.83 eV, ε₁ is negative for one polarisation and positive for another, and that is the widest of several such stretches. But to count as hyperbolic it has to be larger in size than ε₂ in both, and no such range is 0.05 eV wide. Within that stretch it comes nearest at 5.28 eV, where ε is 3.0 + 6.7i along a, 5.0 + 6.8i along b and −2.0 + 5.9i along c."]}, "run_times": {"this_property": ["r²SCAN single point with independent-particle optics (12 atoms, 576 k-points, 288-point k-mesh for the optics, 89 bands, k·p interpolation between the k-points): 65 s on 4 vCPUs (Intel Xeon)."]}}